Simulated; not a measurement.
{"formula": "CuNi5Br12", "space_group": "C2/m", "property": "electric field gradients and quadrupole couplings", "method": {"name": "r²SCAN+U+rVV10 (U = 3 eV on Cu and 2.4 eV on Ni)", "program": "our DFT code", "known_error": "In our tests on 74 crystals, none a known magnet or with a U, 83 quadrupole couplings lay typically 10% from the measured ones, but small ones can be far off, and in four salts with nearly degenerate d orbitals Fe's Mössbauer splittings were mostly 1.6 to 3 times too large."}, "notes": ["The gradients are for atoms at rest. Vzz is the tensor's principal value of largest size. A coupling is the size of eQVzz/h, for the isotope's tabulated quadrupole moment Q (Stone, IAEA, INDC(NDS)-0833, 2021). A site's number counts its element's sites in the structure's order.", "The gradients are those of the magnetic state, whose order, uneven filling of the orbitals or slight distortion can give a site a gradient or an asymmetry that the structure's symmetry forbids. Where it makes a site's atoms differ, the largest is given. An NQR line leaves out the hyperfine field of that order, which would split it.", "The remaining notes are on the crystal's structure and ground state.", "In our tests on five chlorides and bromides, the gap in r²SCAN with a U was up to 1.5 eV too narrow.", "r²SCAN+U+rVV10 can choose the wrong magnetic order, or give one to a crystal that really has none.", "Where Cu is beyond divalent, the gap and the moments can be false: r²SCAN with a U gave both to LaCuO₃, whose films are paramagnetic metals (Wang et al., arXiv:2504.07369, 2025)."], "caution": "Some of these results are doubtful; see the notes after them.", "values": {"sites": {"Cu": {"Vzz_1e21_V_per_m2": 18.2, "asymmetry": 0.02, "Vzz_axis": "towards a neighbouring Br", "isotope": "63Cu", "quadrupole_coupling_size_MHz": 96.6, "highest_NQR_line_MHz": 48.3}, "Ni1": {"Vzz_1e21_V_per_m2": -0.34, "asymmetry": 0.92, "isotope": "61Ni", "quadrupole_coupling_size_MHz": 1.35, "highest_NQR_line_MHz": 0.765}, "Ni2": {"Vzz_1e21_V_per_m2": -1.89, "asymmetry": 0.17, "isotope": "61Ni", "quadrupole_coupling_size_MHz": 7.41, "highest_NQR_line_MHz": 3.73}, "Ni3": {"Vzz_1e21_V_per_m2": -0.55, "asymmetry": 0.53, "isotope": "61Ni", "quadrupole_coupling_size_MHz": 2.15, "highest_NQR_line_MHz": 1.12}, "Br1": {"Vzz_1e21_V_per_m2": -5.39, "asymmetry": 0.13, "isotope": "79Br", "quadrupole_coupling_size_MHz": 40.3, "highest_NQR_line_MHz": 20.2}, "Br2": {"Vzz_1e21_V_per_m2": 14.3, "asymmetry": 0.41, "isotope": "79Br", "quadrupole_coupling_size_MHz": 107, "highest_NQR_line_MHz": 54.9}, "Br3": {"Vzz_1e21_V_per_m2": -5.3, "asymmetry": 0.11, "isotope": "79Br", "quadrupole_coupling_size_MHz": 39.6, "highest_NQR_line_MHz": 19.8}, "Br4": {"Vzz_1e21_V_per_m2": -4.91, "asymmetry": 0.98, "isotope": "79Br", "quadrupole_coupling_size_MHz": 36.7, "highest_NQR_line_MHz": 21.1}}}, "structure": {"cell": {"a": 6.308, "b": 11.055, "c": 12.381, "beta": 99}, "sites": [["Cu", "2a", 0, 0, 0], ["Ni", "2d", 0, 0.5, 0.5], ["Ni", "4g", 0, 0.3305, 0], ["Ni", "4h", 0, 0.1665, 0.5], ["Br", "4i", 0.1302, 0, 0.383], ["Br", "4i", 0.2866, 0, 0.8869], ["Br", "8j", 0.1306, 0.3336, 0.3832], ["Br", "8j", 0.2112, 0.1706, 0.1197]], "relaxed_in": "r²SCAN+U+rVV10 (U = 3 eV on Cu and 2.4 eV on Ni)", "starting_structure": "a calculated one from the Alexandria database"}, "ground_state": {"method": "r²SCAN+U+rVV10", "program": "our DFT code", "energy_above_hull_meV_per_atom": 11, "magnetic_order": "ferrimagnetic"}, "notes_on_the_results": {"notes": ["By Löwdin's projections, Cu's d orbitals hold 9.51 electrons, and dxy + dx²−y² − (dxz + dyz)/2 − dz² is +0.47, with z along the axis of Vzz. These counts move charge from anions to cations, so they compare only between sites with like neighbours, and to about 0.03 electron. A positive imbalance makes Vzz more positive, but uneven p orbitals, which aren't counted, often outweigh it.", "The gradient at Ni1, Ni2 and Ni3 is less sure than the known error says. In our repeats of gradients over 0.3 × 10²¹ V/m² that passed our other checks, our DFT code's and VASP's sizes differed by over a quarter at 17 of 48 sites of Ni and 12 of 44 of Ir, against 4% of all others.", "Where the asymmetry is near 1, Vzz's sign and axis say little.", "The remaining notes are on the crystal's structure and ground state.", "The electrons with a U may settle in several states, and this is the lowest that a search found in this cell."]}, "run_times": {"this_property": ["Our DFT code, r²SCAN+U+rVV10 single point with electric field gradients (18 atoms, 96 k-points, spin-polarised): 49 s on 16 vCPUs (Intel Xeon).", "Our DFT code, r²SCAN+U+rVV10 single point (18 atoms, 96 k-points, spin-polarised): 69 s on 16 vCPUs (Intel Xeon).", "Together these used 31 vCPU-minutes."]}}